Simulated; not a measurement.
{"formula": "Ag2ZnGeS4", "space_group": "I-4", "property": "Seebeck coefficient against doping and temperature", "of": {"carriers": "holes"}, "method": {"name": "Boltzmann equation at a constant relaxation time, on HSE06's bands with spin–orbit coupling, as our own script fitted them to its levels and r²SCAN's", "program": "The DFT code and BoltzTraP2 26.3.1"}, "notes": ["BoltzTraP2 interpolated the bands from 247 k-points that symmetry leaves distinct, and misses further points near the edges by about 2 meV.", "Each mass is that of one parabolic band with as many holes and the same conductivity or Seebeck coefficient.", "The values without an axis are for grains of all orientations side by side.", "While one sign of carrier conducts, the coefficient depends on how the relaxation time changes with energy, and not on its length. The second set of values has scattering in proportion to the density of states, which in doped crystals missed measurements by more, nearly always falling short, and sometimes had the wrong sign.", "Doping only moves the Fermi level in the static crystal's bands, which is crude at 10²¹ per cm³. Phonon drag and polarons are left out, and whether the crystal can be so doped or so heated isn't calculated.", "The remaining notes are on the crystal's structure and ground state.", "r²SCAN puts Cu's and Ag's filled d levels too high, so such a compound's gap is typically 0.6 to 1.1 eV too narrow, and can close."], "caution": "Some of these results are doubtful; see the notes after them.", "values": {"net_doping_per_cm3": [1e+18, 1e+19, 1e+20, 1e+21], "seebeck_coefficient_microvolt_per_K": {"300 K": [575, 382, 217, 100], "600 K": [722, 524, 331, 159], "900 K": [778, 579, 382, 193]}, "seebeck_coefficient_with_scattering_by_density_of_states_microvolt_per_K": {"300 K": [439, 246, 92, 26], "600 K": [591, 394, 208, 78], "900 K": [678, 480, 287, 125]}, "seebeck_coefficient_by_axis_microvolt_per_K": {"a": {"300 K": [604, 409, 233, 104], "600 K": [734, 536, 342, 164], "900 K": [785, 587, 389, 198]}, "c": {"300 K": [534, 342, 188, 90], "600 K": [696, 499, 309, 145], "900 K": [760, 562, 365, 180]}}, "conductivity_over_relaxation_time_1e18_per_ohm_m_s": {"300 K": [0.028, 0.28, 2.6, 21], "600 K": [0.021, 0.21, 2.0, 18], "900 K": [0.017, 0.17, 1.7, 15]}, "conductivity_over_relaxation_time_by_axis_1e18_per_ohm_m_s": {"a": {"300 K": [0.024, 0.24, 2.5, 22], "600 K": [0.021, 0.21, 2.1, 19], "900 K": [0.018, 0.18, 1.8, 16]}, "c": {"300 K": [0.035, 0.34, 2.8, 18], "600 K": [0.02, 0.2, 1.9, 15], "900 K": [0.015, 0.15, 1.4, 12]}}, "fermi_level_below_the_valence_band_top_eV": {"300 K": [-0.09, -0.03, 0.04, 0.14], "600 K": [-0.28, -0.16, -0.03, 0.11], "900 K": [-0.49, -0.31, -0.13, 0.07]}, "conductivity_mass_in_electron_masses": {"300 K": [1.0, 1.0, 1.1, 1.3], "600 K": [1.3, 1.3, 1.4, 1.6], "900 K": [1.7, 1.7, 1.7, 1.9]}, "seebeck_mass_in_electron_masses": {"300 K": [1.9, 1.9, 2.4, 3.6], "600 K": [2.9, 2.9, 3.0, 3.3], "900 K": [3.0, 3.0, 3.0, 3.0]}, "highest_power_factor_over_relaxation_time_1e10_W_per_m_K2_s": {"300 K": 21, "600 K": 45, "900 K": 56}, "doping_at_that_power_factor_per_cm3": {"300 K": 9e+20, "600 K": 1e+21, "900 K": 1e+21}, "seebeck_coefficient_at_that_power_factor_microvolt_per_K": {"300 K": 103, "600 K": 159, "900 K": 193}, "gap_of_these_bands_eV": 2.16}, "structure": {"cell": {"a": 5.743, "c": 10.414}, "sites": [["Ag", "2a", 0, 0, 0], ["Ag", "2c", 0, 0.5, 0.25], ["Zn", "2b", 0, 0, 0.5], ["Ge", "2d", 0, 0.5, 0.75], ["S", "8g", 0.2101, 0.2598, 0.6275]], "relaxed_in": "r²SCAN", "starting_structure": "a calculated one from the Materials Project"}, "ground_state": {"method": "r²SCAN", "program": "dft", "energy_above_hull_meV_per_atom": 0, "magnetic_order": "none"}, "notes_on_the_results": {"notes": ["The bands are r²SCAN's, corrected by a fit to HSE06's own levels at 44 k-points. Near the edges the fit misses a point that is left out of it by about 2 meV, on average.", "The bands have a gap of 2.16 eV, against a gap of 1.44 eV in r²SCAN with spin–orbit coupling.", "Within 0.3 eV of their top, the valence bands have maxima at Γ (one valley), at a point near k = (0.57, 0.03, 0.01) (4 valleys, with one spin, 0.16 eV lower), at a point near k = (0.57, 0.03, 0.01) (4 valleys, with one spin, 0.17 eV lower) and at Γ (one valley, shared by 2 bands, 0.22 eV lower). Here k is in the reciprocal axes of the conventional cell. Valleys with a barrier of under 15 meV between them count as one. Where the coupling parts the spins, a valley that is named for a point may lie beside it.", "The highest power factor is sought among the dopings of 10¹⁷ to 10²¹ per cm³ that give the coefficient the carriers' own sign, and leave the Fermi level within 0.5 eV of the gap. At 600 and 900 K it is still rising at one of those limits."], "on_the_method": {"known_error": "In our only tests with gaps over 1 eV in r²SCAN, on three oxides and TiCoSb, whose gaps reach 2.2 eV, it fell short of all 14 measured coefficients, typically by a third."}}, "run_times": {"this_property": ["r²SCAN+SOC single point with band energies, 3 runs (8 atoms, 4×4×4 k-mesh): from 19 s (bands at 39 k-points) to 34 s (bands at 115 k-points) on 16 vCPUs (AMD EPYC), summing to 84 s.", "r²SCAN+SOC single point with band energies, 3 runs (8 atoms, 4×4×4 k-mesh): from 15 s (bands at 3 k-points) to 28 s (bands at 6 k-points) on 4 vCPUs (AMD EPYC), summing to 69 s.", "Gaussian-process model of a hybrid's correction to the bands, 3 runs: 1 to 2 s each on 4 vCPUs (AMD EPYC), summing to 4 s.", "HSE06+SOC single point with band energies, 2 runs (8 atoms, 3×3×3 k-mesh, light settings): 2.0 min (bands at 17 k-points) and 2.8 min (bands at 21 k-points) on 16 vCPUs (AMD EPYC).", "BoltzTraP2, band interpolation and Boltzmann transport (8 atoms, 10 bands, 247 irreducible k-points): 4 s on 4 vCPUs (AMD EPYC).", "BoltzTraP2, band interpolation and search for valleys (8 atoms, 10 bands, 247 irreducible k-points): 2 s on 4 vCPUs (AMD EPYC).", "Together these used 1.7 vCPU-hours."]}}